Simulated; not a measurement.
{"formula": "ZrSiO4", "space_group": "I4_1/amd", "property": "surface energy and band edges", "of": {"face": "(1 0 1)", "termination": "Zr, with 2 O at 0.31 Å beneath it as cut"}, "method": {"name": "r²SCAN on a slab, with HSE06 for the band edges that are marked so", "program": "dft", "known_error": "In our tests on ten faces, ionisation energies were on average 0.4 eV off in HSE06 and 0.8 in r²SCAN, and up to 1.1 and 1.7 too low (MgO), and seven faces' affinities 0.3 and 0.4 eV off on average, and up to 0.9 and 1.2; the surface energy is untested."}, "notes": ["The band edges are the crystal's own, and leave out the face's states in the gap.", "The cut breaks 20.3 Zr–O (2.14 to 2.28 Å) bonds per nm², for the two new faces together.", "The slab is bare and stoichiometric. A learned potential (PET-OMat) chose its cut and starting positions, from which r²SCAN relaxed it, with its middle held. A reconstruction may have been missed.", "The remaining notes are on the crystal's structure and ground state.", "The gap in r²SCAN is typically 20 to 30% too narrow, by our tests."], "structure": {"origin_choice": 2, "cell": {"a": 6.624, "c": 5.988}, "sites": [["Zr", "4a", 0, 0.75, 0.125], ["Si", "4b", 0, 0.25, 0.375], ["O", "16h", 0, 0.066, 0.1959]], "relaxed_in": "r²SCAN", "starting_structure": "a measured one from the Crystallography Open Database", "slab": {"atoms": 60, "thickness_A": 22.2, "surface_cell": {"a": 5.56, "b": 5.56, "gamma": 106.9}}}, "values": {"surface_energy_J_per_m2": 1.69, "ionisation_energy_eV": 6.27, "electron_affinity_eV": 1.03, "ionisation_energy_hse06_eV": 7.02, "electron_affinity_hse06_eV": 0.57, "gap_at_face_eV": 4.34, "filled_surface_states_above_valence_top_eV": 0.7, "empty_surface_states_below_conduction_bottom_eV": 0.2, "tensile_surface_stress_averaged_over_directions_N_per_m": 0.0, "outer_atoms_move_out_from_slab_middle_A": {"Zr": -0.34}}, "ground_state": {"method": "r²SCAN", "program": "dft", "energy_above_hull_meV_per_atom": 0, "magnetic_order": "none"}, "run_times": {"this_property": ["The learned potential PET-OMat, first guess at the structure, which DFT may not use (12 atoms): 30 s on 4 vCPUs (Intel Xeon).", "The learned potential PET-OMat, screening and relaxations of candidate slabs, 3 runs (at most 128 atoms): from 79 s (1 face) to 6.4 min (13 faces) on 16 vCPUs, summing to 9.2 min.", "r²SCAN relaxation in a fixed cell, 6 runs (9 k-points, cell with vacuum): from 21 s (60 atoms, 2 steps) to 69 s (60 atoms, 5 steps) on 16 vCPUs, summing to 3.9 min.", "r²SCAN single point, 4 runs (16 k-points, cell with vacuum): from 15 s (48 atoms) to 31 s (60 atoms) on 16 vCPUs (AMD EPYC), summing to 1.8 min.", "r²SCAN single point, 8 runs: from 6 s (12 atoms, 96 k-points) to 45 s (36 atoms, 16 k-points, cell with vacuum) on 4 vCPUs, summing to 3.2 min.", "r²SCAN single point with band energies, 3 runs (16 k-points, cell with vacuum): from 59 s (60 atoms, bands at 24 k-points) to 76 s (72 atoms, bands at 22 k-points) on 16 vCPUs (AMD EPYC), summing to 3.5 min.", "r²SCAN single point with band energies, 2 runs (12 atoms, bands at 1 k-point): 4 s (45 k-points) and 4 s (4×4×4 k-mesh) on 4 vCPUs (AMD EPYC).", "HSE06 single point with band energies (12 atoms, 45 k-points, bands at 3 k-points): 92 s on 16 vCPUs (Intel Xeon).", "HSE06 single point, 3 runs (cell with vacuum): from 76 s to 3.1 min (both of those: 36 atoms, 9 k-points) on 16 vCPUs (AMD EPYC), summing to 7.1 min.", "Together these used 7.4 vCPU-hours.", "These runs were for 3 cuts of its faces together."]}}